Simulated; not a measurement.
{"formula": "CuZnSn", "space_group": "F-43m", "property": "Bader charges", "method": {"name": "r²SCAN, with Bader's analysis of the density", "program": "our DFT code", "known_error": "In our tests on over 100 crystals, our DFT code's and VASP's mean charges of an element differed by 0.01 e in the median, and by about 0.3 e at most, in perchlorates, where our DFT code's match a calculation with all the electrons."}, "notes": ["A Bader charge is not an oxidation state: in a salt it's usually smaller, and in an alloy it also counts how the atoms share the space.", "Our own script averages the atoms' charges, and gives any maximum of the density on a bond between two like atoms of a non-metal or metalloid to those atoms.", "Electrons between the atoms, as in an electride, count as an atom's unless the density has a maximum there.", "The values leave out spin–orbit coupling.", "The remaining notes are on the crystal's structure and ground state.", "r²SCAN puts grey tin, the reference for Sn, about 0.1 eV per atom too far below white tin, the metal (against the real difference in Mehl et al., arXiv:2010.07168). So a metal's formation energy can be about 0.1 eV too high for each Sn atom, as our fit to measured intermetallics also finds, with a wide scatter. That changes its energy above the hull only where elemental Sn is a competing phase."], "values": {"mean_charges_e": {"Cu": -0.44, "Zn": 0.26, "Sn": 0.19}, "mean_basin_volumes_Å3": {"Cu": 15.3, "Zn": 15.5, "Sn": 23.2}}, "structure": {"cell": {"a": 6}, "sites": [["Cu", "4a", 0, 0, 0], ["Zn", "4c", 0.25, 0.25, 0.25], ["Sn", "4d", 0.75, 0.75, 0.75]], "relaxed_in": "r²SCAN", "starting_structure": "a calculated one from the Open Quantum Materials Database"}, "ground_state": {"method": "r²SCAN", "program": "our DFT code", "energy_above_hull_meV_per_atom": 69, "magnetic_order": "none"}, "run_times": {"this_property": ["Our DFT code, r²SCAN single point with Bader charges (3 atoms, 16×16×16 k-mesh): 12 s on 4 vCPUs (AMD EPYC)."]}}